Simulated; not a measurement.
{"formula": "C4H12Cl2CuN20", "space_group": "P4nc", "property": "electric field gradients and quadrupole couplings", "method": {"name": "r²SCAN+rVV10", "program": "dft", "known_error": "In our tests on 74 crystals, none a known magnet or with a U, 83 quadrupole couplings lay typically 10% from the measured ones, but small ones can be far off, and in four salts with nearly degenerate d orbitals Fe's Mössbauer splittings were mostly 1.6 to 3 times too large."}, "notes": ["The gradients are for atoms at rest. Vzz is the tensor's principal value of largest size. A coupling is the size of eQVzz/h, for the isotope's tabulated quadrupole moment Q (Stone, IAEA, INDC(NDS)-0833, 2021). A site's number counts its element's sites in the structure's order.", "The gradients are those of the magnetic state, whose order, uneven filling of the orbitals or slight distortion can give a site a gradient or an asymmetry that the structure's symmetry forbids. Where it makes a site's atoms differ, the largest is given. An NQR line leaves out the hyperfine field of that order, which would split it.", "Our tests had no ²H, and no ¹⁴N in a molecule. Where water or a CH₃, NH₃ or NH₄ group turns, a measured coupling is an average, and can be far smaller.", "The remaining notes are on the crystal's structure and ground state.", "r²SCAN binds monovalent Cu in halides too weakly against divalent Cu and the metal, by 0.3 to 0.5 eV for each Cu atom in our tests against measurement. So it makes the real CuCl, CuBr and CuI unstable, and halides with less Cu too stable.", "Without a U, the gap in r²SCAN+rVV10 of a compound with moments on an open d shell can be several times too narrow.", "r²SCAN+rVV10 can choose the wrong magnetic order, or give one to a crystal that really has none."], "caution": "Some of these results are doubtful; see the notes after them.", "values": {"sites": {"Cu": {"Vzz_1e21_V_per_m2": -14.4, "asymmetry": 0.0, "Vzz_axis": "along c", "isotope": "63Cu", "quadrupole_coupling_size_MHz": 76.7, "highest_NQR_line_MHz": 38.3}, "C": {"Vzz_1e21_V_per_m2": 1.36, "asymmetry": 0.9}, "N1": {"Vzz_1e21_V_per_m2": -9.15, "asymmetry": 0.53, "isotope": "14N", "quadrupole_coupling_size_MHz": 4.52, "highest_NQR_line_MHz": 3.99}, "N2": {"Vzz_1e21_V_per_m2": 7.01, "asymmetry": 0.11, "isotope": "14N", "quadrupole_coupling_size_MHz": 3.47, "highest_NQR_line_MHz": 2.7}, "N3": {"Vzz_1e21_V_per_m2": -8.67, "asymmetry": 0.78, "isotope": "14N", "quadrupole_coupling_size_MHz": 4.29, "highest_NQR_line_MHz": 4.05}, "N4": {"Vzz_1e21_V_per_m2": -6.88, "asymmetry": 0.74, "isotope": "14N", "quadrupole_coupling_size_MHz": 3.4, "highest_NQR_line_MHz": 3.18}, "N5": {"Vzz_1e21_V_per_m2": -9.02, "asymmetry": 0.39, "isotope": "14N", "quadrupole_coupling_size_MHz": 4.46, "highest_NQR_line_MHz": 3.78}, "H1": {"Vzz_1e21_V_per_m2": 3.5, "asymmetry": 0.17, "isotope": "2H", "quadrupole_coupling_size_MHz": 0.242, "highest_NQR_line_MHz": 0.192}, "H2": {"Vzz_1e21_V_per_m2": 2.99, "asymmetry": 0.18, "isotope": "2H", "quadrupole_coupling_size_MHz": 0.207, "highest_NQR_line_MHz": 0.165}, "H3": {"Vzz_1e21_V_per_m2": 3.39, "asymmetry": 0.18, "isotope": "2H", "quadrupole_coupling_size_MHz": 0.234, "highest_NQR_line_MHz": 0.186}, "Cl1": {"Vzz_1e21_V_per_m2": 2.69, "asymmetry": 0.0, "isotope": "35Cl", "quadrupole_coupling_size_MHz": 5.31, "highest_NQR_line_MHz": 2.65}, "Cl2": {"Vzz_1e21_V_per_m2": 1.05, "asymmetry": 0.0, "isotope": "35Cl", "quadrupole_coupling_size_MHz": 2.07, "highest_NQR_line_MHz": 1.03}}}, "structure": {"cell": {"a": 9.397, "c": 8.697}, "sites": [["Cu", "2a", 0, 0, -0.0029], ["C", "8c", 0.2203, 0.2312, 0.0614], ["N", "8c", 0.0651, 0.2897, 0.8872], ["N", "8c", 0.1037, 0.1855, 0.9871], ["N", "8c", 0.1055, 0.3489, 0.3957], ["N", "8c", 0.139, 0.2518, 0.5041], ["N", "8c", 0.1622, 0.7029, 0.1662], ["H", "8c", 0.0752, 0.7459, 0.2167], ["H", "8c", 0.0736, 0.1684, 0.5314], ["H", "8c", 0.1215, 0.7105, 0.7223], ["Cl", "2a", 0, 0, 0.2923], ["Cl", "2a", 0, 0, 0.6813]], "relaxed_in": "r²SCAN+rVV10", "starting_structure": "a measured one from the Crystallography Open Database"}, "ground_state": {"method": "r²SCAN+rVV10", "program": "dft", "energy_above_hull_meV_per_atom": 229, "magnetic_order": "ferromagnetic", "kind_of_order_is_decided_in_this_method": false}, "notes_on_the_results": {"notes": ["By Löwdin's projections, Cu's d orbitals hold 9.30 electrons, and dxy + dx²−y² − (dxz + dyz)/2 − dz² is −0.61, with z along the axis of Vzz. These counts move charge from anions to cations, so they compare only between sites with like neighbours, and to about 0.03 electron. A positive imbalance makes Vzz more positive, but uneven p orbitals, which aren't counted, often outweigh it.", "Where the asymmetry is near 1, Vzz's sign and axis say little.", "The remaining notes are on the crystal's structure and ground state.", "The magnetic order is undecided, since the lowest states are too close to rank with confidence. The spins lie 7.9 Å or more apart and hardly couple, so they would be paramagnetic at all but the lowest temperatures."]}, "run_times": {"this_property": ["r²SCAN+rVV10 single point with electric field gradients (78 atoms, 54 k-points, spin-polarised): 1.8 min on 16 vCPUs (Intel Xeon).", "r²SCAN+rVV10 single point (78 atoms, 54 k-points, spin-polarised): 3.6 min on 16 vCPUs (Intel Xeon).", "Together these used 86 vCPU-minutes."]}}